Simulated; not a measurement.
{"formula": "NiCoTe2", "space_group": "Ibam", "property": "Bader charges", "method": {"name": "r²SCAN+rVV10, with Bader's analysis of the density", "program": "our DFT code", "known_error": "In our tests on over 100 crystals, our DFT code's and VASP's mean charges of an element differed by 0.01 e in the median, and by about 0.3 e at most, in perchlorates, where our DFT code's match a calculation with all the electrons."}, "notes": ["A Bader charge is not an oxidation state: in a salt it's usually smaller, and in an alloy it also counts how the atoms share the space.", "Our own script averages the atoms' charges, and gives any maximum of the density on a bond between two like atoms of a non-metal or metalloid to those atoms.", "Electrons between the atoms, as in an electride, count as an atom's unless the density has a maximum there.", "The values leave out spin–orbit coupling.", "The remaining notes are on the crystal's structure and ground state.", "r²SCAN+rVV10 can give a metal moments that are too large, or that the real one lacks, and can choose the wrong order.", "r²SCAN puts the magnetic metals Cr, Fe and Co too low in energy beside many of their compounds, so this crystal's energy above the hull may be too high."], "caution": "The crystal's structure or ground state is in some doubt; see the notes after the results.", "values": {"mean_charges_e": {"Ni": 0.05, "Co": 0.24, "Te": -0.15}, "mean_basin_volumes_Å3": {"Ni": 13.0, "Co": 12.8, "Te": 30.1}}, "structure": {"cell": {"a": 5.351, "b": 12.343, "c": 5.203}, "sites": [["Ni", "4a", 0, 0, 0.25], ["Co", "4b", 0.5, 0, 0.25], ["Te", "8j", 0.2521, 0.3633, 0]], "relaxed_in": "r²SCAN+rVV10", "starting_structure": "a calculated one from the Alexandria database"}, "ground_state": {"method": "r²SCAN+rVV10", "program": "our DFT code", "energy_above_hull_meV_per_atom": 113, "magnetic_order": "antiferromagnetic"}, "notes_on_the_results": {"notes": ["The remaining notes are on the crystal's structure and ground state.", "Another structure of this formula, one from the Materials Project in space group P-3m1, lies 10 meV per atom below the crystal.", "Against the structure on which the magnetic orders were first compared, the lowest one's relaxation strains the crystal by up to 3.0%."]}, "run_times": {"this_property": ["Our DFT code, r²SCAN+rVV10 single point with Bader charges (16 atoms, 294 k-points, spin-polarised): 63 s on 16 vCPUs (AMD EPYC)."]}}